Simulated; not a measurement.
{"formula": "BaCa5Te6", "space_group": "C2/m", "property": "point defect", "of": {"defect": "Te vacancy", "site": ["Te", "8j", 0.2391, 0.3257, 0.7414]}, "method": {"name": "DD-RSH-CAM supercell at one k-point, with the atoms held where r²SCAN+rVV10 left them after a search in PBEsol, and corrected for its size", "program": "VASP 6.6.1, with our DFT code for the band gap and the permittivities, and pydefect 0.10.1 for the correction", "known_error": "Seven anion vacancies' levels were 0.2 eV from measured ones on average."}, "notes": ["The remaining notes are on the crystal's structure and ground state.", "The gap in r²SCAN+rVV10 is typically 20 to 30% too narrow, by our tests.", "With spin–orbit coupling a gap in r²SCAN+rVV10 is usually too narrow, so it needn't be nearer the real one than the gap without."], "caution": "Some of these results are doubtful; see the notes after them.", "structure": {"cell": {"a": 7.926, "b": 13.724, "c": 7.918, "beta": 109.57}, "sites": [["Ba", "2a", 0, 0, 0], ["Ca", "2d", 0, 0.5, 0.5], ["Ca", "4g", 0, 0.3323, 0], ["Ca", "4h", 0, 0.1632, 0.5], ["Te", "4i", 0.2622, 0, 0.7416], ["Te", "8j", 0.2391, 0.3257, 0.7414]], "relaxed_in": "r²SCAN+rVV10", "starting_structure": "a calculated one from the Alexandria database"}, "values": {"host_band_gap_eV": 2.68, "stable_charges": [2, 1, 0], "further_charges_may_be_stable": true, "transition_levels": [{"charges": "+2/+1", "above_valence_band_eV": 1.54, "below_conduction_band_eV": 1.15}, {"charges": "+1/0", "above_valence_band_eV": 2.25, "below_conduction_band_eV": 0.43}]}, "ground_state": {"method": "r²SCAN+rVV10", "program": "our DFT code", "energy_above_hull_meV_per_atom": 25, "magnetic_order": "none"}, "notes_on_the_results": {"notes": ["Charges from +2 to 0 were calculated, in a supercell of 48 atoms whose images lie 12.1 Å apart. There, at one mean-value k-point, away from Γ, VASP relaxed eight defect structures with PBEsol, and then, with r²SCAN+rVV10, the best at each charge that the defect held. A relaxation stops, often at its first step in the second functional, once it is predicted to gain under 4 meV more in the first or 8 meV in the second, and that gain is counted. One that runs out of steps may have up to 50 meV left. The size correction (after Kumagai and Oba) uses a static permittivity of 11.7 to 12.0 by axis. Of two sites it is on the one that is lowest at a charge of +2, by 0.23 eV in PBEsol. Its other charges were started only there, and on another site its levels may differ.", "VASP then ran DD-RSH-CAM on three of the defect's structures and on the perfect cell, with the atoms held. Those are the states that were stable in r²SCAN or might become so, and the hybrid hasn't tested any other charge. The valence-band top is the perfect cell's highest level, moved by r²SCAN's step from its k-point to the true top, and the gap of 2.7 eV is DD-RSH-CAM's by our DFT code. These values leave out spin–orbit coupling, which narrows the ground state's gap by 0.26 eV. DD-RSH-CAM's share of exact exchange falls from 100% at short range to 17% at long range, which is the inverse of the crystal's electronic permittivity, and is half way between at 0.4 Å.", "As the Fermi level rises through the gap, the defect's charge goes from +2 to +1, then 0. (+2/+1) lies 1.54 eV above the valence-band top and 1.15 eV below the conduction-band bottom. (+1/0) lies 2.25 eV above the valence-band top and 0.43 eV below the conduction-band bottom. No negative state was found to be stable in the gap.", "Counting from the valence-band top, the study from r²SCAN+rVV10's energies, in HSE06's gap of 2.3 eV, has (+2/+1) at 1.19 eV; (+1/0) at 2.02 eV. That puts (+2/+1) 1.07 eV and (+1/0) 0.24 eV below HSE06's conduction-band bottom.", "At a charge of +2, its 5 nearest Ca (at first 3.13 to 3.26 Å away) move about 0.3 Å outwards, and its nearest Ba (at first 3.37 Å away) moves by under 0.05 Å on average. At a charge of +1, with one unpaired electron and 41% of the atoms' spin on one Ba and three Ca, its 5 nearest Ca (at first 3.13 to 3.26 Å away) move about 0.1 Å outwards, and its nearest Ba (at first 3.37 Å away) moves about 0.15 Å inwards. At a charge of 0, its 5 nearest Ca (at first 3.13 to 3.26 Å away) move by up to 0.2 Å inwards, and its nearest Ba (at first 3.37 Å away) moves about 0.25 Å inwards.", "No run was made at a negative charge, since the search stops where PBEsol shows no level of the defect's own for more electrons, so such a state isn't ruled out."]}, "run_times": {"this_property": ["Our DFT code, r²SCAN DFPT permittivity and Born charges with their ground state (12 atoms, 36 k-points, further k-points of its own for the field's response): 49 s on 16 vCPUs (AMD EPYC).", "Our DFT code, RPA@r²SCAN dielectric matrix at one q-point with its ground state (12 atoms, 1 k-point, 1,693 empty bands, 150 eV screening cutoff): 42 s on 16 vCPUs (Intel Xeon).", "Our DFT code, DD-RSH-CAM single point (12 atoms, 3×3×3 k-mesh): 2.4 min on 16 vCPUs (Intel Xeon).", "Our DFT code, DD-RSH-CAM's screened stand-in single point with band energies, 2 runs (12 atoms, 3×3×3 k-mesh): 3.0 min (bands at 1 k-point) and 3.1 min (bands at 3 k-points) on 16 vCPUs (Intel Xeon).", "Our DFT code, r²SCAN single point, 2 runs (12 atoms): 14 s (3×3×3 k-mesh) and 36 s (96 k-points) on 4 vCPUs (AMD EPYC).", "Our DFT code, r²SCAN single point with band energies, 2 runs (12 atoms, 3×3×3 k-mesh): 14 s (bands at 52 k-points) and 16 s (bands at 80 k-points) on 16 vCPUs (AMD EPYC).", "Our DFT code, r²SCAN single point with band energies (12 atoms, 3×3×3 k-mesh, bands at 26 k-points): 26 s on 4 vCPUs (AMD EPYC).", "Our DFT code, HSE06 single point with band energies, 2 runs (12 atoms, 3×3×3 k-mesh): 2.3 min (bands at 1 k-point) and 3.0 min (bands at 3 k-points) on 16 vCPUs (Intel Xeon).", "Our DFT code, r²SCAN single point with band energies (12 atoms, 60 k-points, bands at 4 k-points): 8 s on 4 vCPUs (AMD EPYC).", "Our DFT code, r²SCAN DFPT Γ-point phonons, permittivity and Born charges with their ground state (12 atoms, 36 k-points, further k-points of its own for the field's response): 2.3 min on 16 vCPUs (Intel Xeon).", "pydefect, finite-size charge corrections, 9 runs: 1 to 2 s each on 4 vCPUs, summing to 17 s.", "Its runs, timed or not, include those on the perfect crystal, and the semilocal search for the defect's structures."]}}